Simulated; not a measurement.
{"formula": "InAlP2", "space_group": "P-4m2", "property": "a dopant's or impurity's charge states, levels and formation energy", "of": {"defect": "Ba on In's site"}, "series": ["Guests on In's site in InAlP2 (P-4m2)", "Ba on In's site in different crystals"], "results": {"r²SCAN": {"method": {"name": "r²SCAN supercell at one k-point, searched from several starting structures in PBEsol, corrected for its size, and set against HSE06's band edges, with the energies of the states that are stable or nearly so from a larger supercell of 96 atoms", "program": "VASP 6.6.1 for the supercells and the alignment of the band edges, and our DFT code for the host's permittivities, gap in HSE06 and competing phases, with our own scripts for the search, the relaxations and the size correction", "known_error": "As it's run here, 23 levels of single acceptors were 0.20 eV from measured ones on average, or 48% of their mean depth, and mostly too deep. It gave no value for 1 more, which may be the harder ones. The tests of the method as it's run here weren't blind: the calculation, and our rules for which values count, were refined after results on those cases had been seen, though nothing was fitted to them. With earlier builds and no larger supercell, a blind test missed our pass mark on 15 acceptors, whose depths were 0.20 eV from measured ones on average (75% of the mean depth), and mostly too large. Formation energies were checked only for 8 interstitial 3d metals in Si, and were 0.43 eV (16%) from measured ones on average, and mostly too low.", "formation_energies": "They are VASP's, all raised by 0.01 eV, which is our DFT code's difference from it on single points at a charge of −1, each with its own elements. That is because VASP's PAW files here are lighter."}, "values": {"host_band_gap_in_HSE06_eV": 2.27, "stable_charges": [1, 0, -1], "transition_levels": [{"charges": "+1/0", "above_valence_band_eV": 0.46, "below_conduction_band_eV": 1.8}, {"charges": "0/-1", "above_valence_band_eV": 0.81, "below_conduction_band_eV": 1.46}], "formation_energy_with_fermi_level_at_valence_band_top_eV": {"+2": 3.03, "+1": 2.93, "0": 3.39, "-1": 4.2}, "formation_energy_with_fermi_level_in_mid_gap_eV": 3.07, "growth_for_these_energies": {"favours_the_defect": "most", "chemical_potentials_from_elements_at_0_K_eV": {"Ba": -2.41, "In": -0.45}, "in_equilibrium_with": ["the phases into which the crystal would decompose, in its place", "solid InP from the Materials Project", "solid AlP from the Materials Project", "solid BaP₃ from the Materials Project", "solid Ba₃Al₃P₅ from the Materials Project"]}, "unpaired_electrons": {"+1": 0, "0": 1, "-1": 0}, "capture_of_a_carrier": {"charge_before": 0, "captures": "electron", "zero_phonon_line_eV": 1.46, "relaxation_energy_eV": 0.27, "mean_phonon_energy_meV": 26, "huang_rhys_factor": 10.5, "classical_barrier_to_nonradiative_capture_eV": 1.29, "emission_peak_if_radiative_eV": 1.19, "emission_width_at_300_K_eV": 0.29}}, "bader_charges": {"method": "Bader's partition of r²SCAN's density in our DFT code, on VASP's structures and spins, in units of e. They are usually much smaller than formal charges.", "by_the_cell's_charge": {"+1": {"guest": 1.35, "atom_that_it_replaces": 0.97, "nearest_neighbours": [{"element": "Al", "count": 1, "mean_charge": 2.14, "in_the_perfect_crystal": 2.2}, {"element": "P", "count": 4, "mean_charge": -1.62, "in_the_perfect_crystal": -1.59}]}, "0": {"guest": 1.32, "atom_that_it_replaces": 0.97, "nearest_neighbours": [{"element": "P", "count": 4, "mean_charge": -1.68, "in_the_perfect_crystal": -1.59}]}, "−1": {"guest": 1.31, "atom_that_it_replaces": 0.97, "nearest_neighbours": [{"element": "P", "count": 4, "mean_charge": -1.8, "in_the_perfect_crystal": -1.59}]}}}, "second_code": {"method": "Our DFT code repeated the stable states in r²SCAN as single points on VASP's structures and spins, with its own PAW files and its own energies of the elements. It then searched each for a lower electronic state, with the spin free and the atoms held. The structures, the band edges, any change in a larger supercell and any hydrogen-like estimate are taken from the first calculation, so those aren't checked.", "levels_above_valence_band": {"(+1/0)": {"VASP_eV": 0.46, "dft_eV": 0.49, "difference_as_percent_of_the_gap": 1.0}, "(0/−1)": {"VASP_eV": 0.81, "dft_eV": 0.8, "difference_as_percent_of_the_gap": -0.2}}, "formation_energy_from_the_elements_in_mid_gap": {"VASP_eV": 1.1, "dft_eV": 1.11, "difference_as_percent": 0.5}, "search_by_charge": {"+1": "It found no state more than 0.05 eV lower.", "0": "It found no state more than 0.05 eV lower.", "−1": "It found no state more than 0.05 eV lower."}}, "g0w0": {"method": "Our DFT code ran G₀W₀ from r²SCAN, without spin–orbit coupling, on the host's own cell, with a k-mesh of 4×4×3, and on the defect's closed shells, with the supercell's 48 sites and one k-point. A closed shell's quasiparticle gives the level with the atoms held, and our own code corrects that for the cell's size, taking its charge as a point. VASP's energy of the relaxation that follows is added where an electron leaves, and subtracted where one arrives. A level that takes several electrons at once is the mean of its steps. These levels weren't converged in the cell's size or checked against measurements, and a d or f level can depend strongly on the functional from which G₀W₀ starts.", "host's_gap_eV": 2.49, "levels": {"(0/−1)": {"r²SCAN's_level_as_percent_of_HSE06's_gap": 36, "G₀W₀'s_level_above_its_valence_band_eV": 0.85, "as_percent_of_its_gap": 34, "steps": [{"from_charge": -1, "to_charge": 0, "G₀W₀'s_level_with_the_atoms_held_eV": 0.65, "r²SCAN's_relaxation_energy_eV": 0.21, "change_in_a_larger_supercell_eV": -0.01}]}}}}, "HSE06": {"method": {"name": "HSE06 supercell at one k-point, with the atoms relaxed from where r²SCAN left them after a search in PBEsol, and corrected for its size, with r²SCAN's changes of energy in a larger supercell of 96 atoms", "program": "Our DFT code, after the semilocal runs in VASP 6.6.1, with our own scripts for the search, the relaxations and the size correction", "known_error": "As it's run here, 22 levels of single acceptors were 0.12 eV from measured ones on average, or 29% of their mean depth. It gave no value for 2 more, which may be the harder ones. The tests of the method as it's run here weren't blind: the calculation, and our rules for which values count, were refined after results on those cases had been seen, though nothing was fitted to them."}, "values": {"host_band_gap_eV": 2.27, "stable_charges": [1, 0, -1], "transition_levels": [{"charges": "+1/0", "above_valence_band_eV": 0.58, "below_conduction_band_eV": 1.69}, {"charges": "0/-1", "above_valence_band_eV": 0.65, "below_conduction_band_eV": 1.61}], "capture_of_a_carrier": {"charge_before": 0, "captures": "electron", "zero_phonon_line_eV": 1.61, "relaxation_energy_eV": 0.29, "mean_phonon_energy_meV": 26, "huang_rhys_factor": 11.4, "classical_barrier_to_nonradiative_capture_eV": 1.49, "emission_peak_if_radiative_eV": 1.32, "emission_width_at_300_K_eV": 0.3}}}, "DD-RSH-CAM": {"method": {"name": "DD-RSH-CAM supercell at one k-point, with the atoms relaxed from where r²SCAN left them after a search in PBEsol, and corrected for its size, with r²SCAN's changes of energy in a larger supercell of 96 atoms", "program": "Our DFT code, after the semilocal runs in VASP 6.6.1, with our own scripts for the search, the relaxations and the size correction", "known_error": "As it's run here, 20 levels of single acceptors were 0.53 eV from measured ones on average, or 122% of their mean depth, and mostly too deep. We count that as a miss. It gave no value for 4 more, which may be the harder ones. The tests of the method as it's run here weren't blind: the calculation, and our rules for which values count, were refined after results on those cases had been seen, though nothing was fitted to them."}, "values": {"host_band_gap_eV": 2.38, "stable_charges": [1, 0, -1], "transition_levels": [{"charges": "+1/0", "above_valence_band_eV": 0.66, "below_conduction_band_eV": 1.72}, {"charges": "0/-1", "above_valence_band_eV": 0.79, "below_conduction_band_eV": 1.59}], "capture_of_a_carrier": {"charge_before": 0, "captures": "electron", "zero_phonon_line_eV": 1.59, "relaxation_energy_eV": 0.29, "mean_phonon_energy_meV": 26, "huang_rhys_factor": 11.2, "classical_barrier_to_nonradiative_capture_eV": 1.45, "emission_peak_if_radiative_eV": 1.3, "emission_width_at_300_K_eV": 0.3}}}}, "agreement": "The functionals r²SCAN, HSE06 and DD-RSH-CAM agree that this defect can turn positive (a donor level) or negative (an acceptor level), and that it is stable at a charge of +1, 0 and −1. A level counts here however deep it is, and needn't dope the crystal. Of the levels that can be compared, (+1/0) differs most: r²SCAN, HSE06 and DD-RSH-CAM put it 20%, 26% and 28% of the way up their gaps, and differ by 8% of the gap. These results aren't independent: the hybrids start from r²SCAN's structures and spins, or from each other's, and try no other charge, and r²SCAN takes HSE06's band edges.", "formation_energy_from_the_elements_in_mid_gap": {"about": "The guest comes from its element at 0 K, and any atom that it replaces returns to its own, so no compound limits their chemical potentials. The Fermi level is in the middle of HSE06's gap, and each method has its own lowest charge there. The elements have r²SCAN's structures and magnetic orders in each method, but for weak moments and moves worth under 0.05 eV, and any change that r²SCAN found in a larger supercell is added in each. Unless it's noted otherwise, the r²SCAN and rev-vdW-DF2 values are VASP's, shifted by our DFT code's difference from it on single points in r²SCAN. The HSE06 value comes from the same code and supercells as its levels, with no dispersion forces. The rev-vdW-DF2 value comes from single points in VASP on r²SCAN's structures and spins, at each charge within 0.5 eV of the lowest in r²SCAN. HSE06's and rev-vdW-DF2's formation energies haven't been checked against measurements.", "r²SCAN": {"program": "VASP, shifted towards our DFT code", "charge": -1, "energy_eV": 1.11}, "HSE06": {"program": "our DFT code", "charge": -1, "energy_eV": 1.09, "by_charge_with_fermi_level_at_valence_band_top_eV": {"+1": 0.99, "0": 1.57, "−1": 2.22}}, "rev-vdW-DF2": {"program": "VASP, shifted towards our DFT code", "charge": -1, "energy_eV": 0.85}, "agreement": {"on_the_sign": "they agree", "spread_eV": 0.26, "spread_as_percent_of_the_mean_size": 26}}, "explaining_quantities": {"about": "These are for the first supercell, and the charges that came out stable, except those whose energy is only an estimate. Each functional relaxes from the last one's structure, and stops once it's predicted to gain under 8 meV more (16 in r²SCAN, after its first step), so distances may be a few hundredths of an Å off its own minimum, or still the last one's. One k-point can split bonds that should be equal, by as much as 6% for a soft centre in a narrow gap, and so a splitting of that size doesn't show a real distortion. A guest's move off its site may be false too. Orbitals are Kohn–Sham ones at the supercell's one k-point, which misses the band edges, and count from that functional's own valence-band top with no correction for the cell's charge, so they aren't transition levels. The nearest atoms needn't all be bonded.", "host_band_edges_on_r²SCAN's_structure_with_the_mean_potentials_aligned": {"r²SCAN": {"valence_band_top_eV": 0.0, "conduction_band_bottom_eV": 1.92}, "HSE06": {"valence_band_top_eV": -0.27, "conduction_band_bottom_eV": 2.0}}, "host_static_permittivity_in_r²SCAN_principal_values": [10.9, 10.9, 11.0], "r²SCAN": {"moments_and_shares": "within VASP's atomic spheres", "nearest_atoms_of_the_replaced_atom_Å": {"P": [2.54, 2.54, 2.54, 2.54]}, "by_charge": {"+1": {"nearest_atoms_Å": {"P": [2.91, 2.98, 2.98, 3.03], "Al": [3.53], "In": [3.59]}, "guest_off_its_site_Å": 0.91, "largest_move_of_a_host_atom_Å": 1.27, "the_cell's_moment_μB": 0, "highest_filled_orbital": {"eV": 0.03, "percent_on_the_guest": 6}, "lowest_empty_orbital": {"eV": 1.42, "percent_on_the_guest": 3}}, "0": {"nearest_atoms_Å": {"P": [2.88, 2.88, 3.0, 3.02]}, "guest_off_its_site_Å": 0.69, "largest_move_of_a_host_atom_Å": 0.73, "the_cell's_moment_μB": 1, "moment_on_the_guest_μB": 0.04, "highest_filled_orbital": {"eV": 0.03, "percent_on_the_guest": 7}, "lowest_empty_orbital": {"eV": 0.57, "percent_on_the_guest": 10}}, "-1": {"nearest_atoms_Å": {"P": [2.92, 2.92, 2.97, 3.01]}, "guest_off_its_site_Å": 0.4, "largest_move_of_a_host_atom_Å": 0.64, "the_cell's_moment_μB": 0, "highest_filled_orbital": {"eV": 0.34, "percent_on_the_guest": 9}, "lowest_empty_orbital": {"eV": 2.15, "percent_on_the_guest": 2}}}}, "HSE06": {"moments_and_shares": "Hirshfeld's and Voronoi's, in our DFT code", "nearest_atoms_of_the_replaced_atom_Å": {"P": [2.54, 2.54, 2.54, 2.54]}, "by_charge": {"+1": {"nearest_atoms_Å": {"P": [2.9, 2.97, 2.97, 3.01], "Al": [3.53], "In": [3.59]}, "guest_off_its_site_Å": 0.91, "largest_move_of_a_host_atom_Å": 1.27, "the_cell's_moment_μB": 0, "highest_filled_orbital": {"eV": -0.04, "percent_on_the_guest": 6}, "lowest_empty_orbital": {"eV": 1.88, "percent_on_the_guest": 3}}, "0": {"nearest_atoms_Å": {"P": [2.88, 2.88, 2.98, 3.0]}, "guest_off_its_site_Å": 0.67, "largest_move_of_a_host_atom_Å": 0.72, "the_cell's_moment_μB": 1, "moment_on_the_guest_μB": 0.1, "highest_filled_orbital": {"eV": 0.07, "percent_on_the_guest": 9}, "lowest_empty_orbital": {"eV": 0.88, "percent_on_the_guest": 8}}, "-1": {"nearest_atoms_Å": {"P": [2.9, 2.9, 2.93, 2.96]}, "guest_off_its_site_Å": 0.33, "largest_move_of_a_host_atom_Å": 0.58, "the_cell's_moment_μB": 0, "highest_filled_orbital": {"eV": 0.24, "percent_on_the_guest": 8}, "lowest_empty_orbital": {"eV": 2.55, "percent_on_the_guest": 2}}}}, "DD-RSH-CAM": {"moments_and_shares": "Hirshfeld's and Voronoi's, in our DFT code", "nearest_atoms_of_the_replaced_atom_Å": {"P": [2.54, 2.54, 2.54, 2.54]}, "by_charge": {"+1": {"nearest_atoms_Å": {"P": [2.9, 2.95, 2.96, 3.0], "Al": [3.52], "In": [3.58]}, "guest_off_its_site_Å": 0.91, "largest_move_of_a_host_atom_Å": 1.26, "the_cell's_moment_μB": 0, "highest_filled_orbital": {"eV": -0.04, "percent_on_the_guest": 5}, "lowest_empty_orbital": {"eV": 2.02, "percent_on_the_guest": 3}}, "0": {"nearest_atoms_Å": {"P": [2.87, 2.87, 2.98, 3.0]}, "guest_off_its_site_Å": 0.7, "largest_move_of_a_host_atom_Å": 0.72, "the_cell's_moment_μB": 1, "moment_on_the_guest_μB": 0.1, "highest_filled_orbital": {"eV": 0.06, "percent_on_the_guest": 9}, "lowest_empty_orbital": {"eV": 1.1, "percent_on_the_guest": 8}}, "-1": {"nearest_atoms_Å": {"P": [2.89, 2.9, 2.93, 2.96]}, "guest_off_its_site_Å": 0.35, "largest_move_of_a_host_atom_Å": 0.59, "the_cell's_moment_μB": 0, "highest_filled_orbital": {"eV": 0.27, "percent_on_the_guest": 8}, "lowest_empty_orbital": {"eV": 2.67, "percent_on_the_guest": 2}}}}}, "structure": {"host": {"relaxed_in": "r²SCAN", "relaxed_by": "our DFT code", "cell": {"a": 4.016, "c": 5.694}, "sites": [["In", "1a", 0, 0, 0], ["Al", "1c", 0.5, 0.5, 0.5], ["P", "2g", 0, 0.5, 0.2724]], "starting_structure": "a calculated one, made by putting other elements into a structure from the Materials Project or the Crystallography Open Database and relaxing it with the learned potential PET-OMat"}, "defect_in_r²SCAN": {"supercell_vectors_Å": [[-4.016, -8.033, -5.694], [4.016, -8.033, 5.694], [-8.033, 4.016, 5.694]], "the_16_nearest_atoms_from_the_guest_by_charge_Å": {"+1": [["P", 1.77, 0.81, -2.17], ["P", -0.71, -2.11, 1.98], ["P", -0.35, 2.68, 1.26], ["P", -2.2, 0.66, -1.98], ["Al", 1.69, -1.47, 2.73], ["In", -0.43, -3.55, -0.34], ["In", 3.64, 0.82, -0.47], ["Al", -2.71, -1.06, 2.54], ["P", 3.52, -1.21, 1.17], ["Al", 1.72, -1.2, -3.33], ["P", 1.57, -3.17, -1.91], ["Al", 1.63, 2.78, 2.47], ["P", 1.68, 0.69, 3.7], ["Al", -2.31, -1.25, -3.3], ["In", -4.24, 0.75, -0.53], ["Al", -2.34, 2.82, 2.46]], "0": [["P", 0.03, -2.59, 1.26], ["P", 0.02, 2.58, 1.28], ["P", -1.95, -0.02, -2.28], ["P", 1.99, -0.02, -2.27], ["Al", -2.07, 2.1, 2.28], ["Al", -2.06, -2.13, 2.27], ["Al", 2.1, 2.1, 2.29], ["Al", 2.11, -2.14, 2.26], ["P", -1.96, -0.02, 3.42], ["P", 2.02, -0.03, 3.41], ["In", 3.94, 0.01, -0.68], ["In", -3.94, -0.03, -0.75], ["In", 0.07, 4.05, -0.73], ["In", 0.07, -4.09, -0.72], ["Al", -1.99, 1.93, -3.55], ["Al", -2.0, -1.98, -3.52]], "-1": [["P", 0.11, -2.46, 1.56], ["P", 0.11, 2.45, 1.59], ["P", -2.05, -0.04, -2.14], ["P", 2.17, -0.04, -2.09], ["Al", -1.96, 2.08, 2.57], ["Al", -1.96, -2.12, 2.56], ["In", -3.91, -0.04, -0.46], ["Al", 2.14, 2.08, 2.6], ["Al", 2.15, -2.12, 2.58], ["In", 0.12, 3.97, -0.37], ["In", 4.02, 0.01, -0.36], ["In", 0.13, -4.02, -0.36], ["P", -1.92, -0.02, 3.74], ["P", 2.11, -0.02, 3.74], ["Al", -1.97, 1.97, -3.3], ["Al", -1.98, -2.05, -3.29]]}}}, "notes": {"on all the methods": ["Charges from +3 to −1 were calculated, in a supercell of 48 atoms whose images lie 10.6 Å apart. There, at one mean-value k-point, away from Γ, VASP relaxed 69 defect structures with PBEsol, and then, with r²SCAN, the best at each charge that the defect held. A relaxation stops, often at its first step in the second functional, once it is predicted to gain under 4 meV more in the first or 8 meV in the second (16 after its first step), and that gain is counted. One that runs out of steps may have up to 50 meV left. The size correction (after Kumagai and Oba) uses a static permittivity of 10.9 to 11.0 by axis. Of the structures in PBEsol, 40 began from random distortions, at charges of +2, +1, 0 and −1. Where PBEsol left other forms near the best there, the lowest few were relaxed in r²SCAN too. Last, six in PBEsol began from the best structure of a nearby charge. That stage found no clearly lower state that is counted. Since the first supercell's size can decide between close structures, six more of them, at charges of +1, 0 and −1, were relaxed in r²SCAN in a larger one too. No clearly lower state came of that.", "This Ba has no valence electron left to give once the defect's charge is −1, so at +1 the further holes are on the host's atoms.", "Only the nearest neighbours are listed, so longer bonds may be left out.", "Every value leaves out spin–orbit coupling, which in r²SCAN narrows the host's gap by 0.05 eV (3%).", "The host was relaxed with its symmetry kept. On a coarser k-mesh that both codes took, VASP's gap with the supercell's PAW files differs from our DFT code's in HSE06 by +0.003 eV (+0.1%), and in DD-RSH-CAM by +0.011 eV (+0.5%).", "DD-RSH-CAM's share of exact exchange comes from the electronic permittivity in r²SCAN, and wasn't made self-consistent. Fitted to the screening in the random-phase approximation on r²SCAN's bands, its inverse range is 1.22 Å⁻¹.", "The search can still miss a lower structure. In 91 settled defects of a random sample, twelve further random starting structures at each charge that they held lowered the least energy at some Fermi level by over 0.1 eV in 11, in r²SCAN's first supercell. The median of those falls was 0.4 eV (17% of the gap), and the largest 1.9 eV. Counting unstable charges too, 27 of 424 states fell by over 0.1 eV. This record's values include no such further random structures.", "To scale any error here, 0.1 eV is 4.4% of this crystal's gap in HSE06. The tests and other runs of ours that the methods' notes cite mostly used earlier builds of the programs."], "on r²SCAN": ["Aligned by the mean electrostatic potential, HSE06's valence-band top lies 0.27 eV below r²SCAN's, and its conduction-band bottom 0.08 eV above r²SCAN's, whose gap is 1.92 eV with the supercell's settings. Unless it is said below, a deep level stays put while those edges move, so its depth changes by that edge's shift.", "With r²SCAN, VASP also relaxed the states that are stable or nearly so in a larger supercell, of 96 atoms whose images lie 13.9 Å apart, and corrected them likewise. That changed their energies by +0.39 eV at +2, +0.25 eV at +1, +0.07 eV at 0, +0.08 eV at 0 with the hole trapped and +0.06 eV at −1. The results include those changes, while the structures and the relaxation that follows a capture are the first cell's. Any other charge takes the change of the nearest one that was repeated without a trapped carrier. Counting from the valence-band top, the first cell alone gave (+2/+1) at 0.04 eV; (+1/0) at 0.65 eV; (0/−1) at 0.81 eV. A still larger cell might move (+1/0) by up to as much again, either way.", "At a charge of −1, it has 4 P at 2.92 to 3.01 Å, where In had 4 P at 2.54 Å, and lies 0.4 Å off the site. At a charge of 0, with one unpaired electron and 61% of the atoms' spin on two P, it has 4 P at 2.88 to 3.02 Å, where In had 4 P at 2.54 Å, and lies 0.7 Å off the site, and 2 P atoms have moved 0.7 Å away from the defect's site. At a charge of +1, it has 4 P at 2.91 to 3.03 Å and 1 Al at 3.53 Å, where In had 4 P at 2.54 Å, and lies 0.9 Å off the site, and one P atom has moved 1.3 Å away from the defect's site, and two P have formed a bond of 2.25 Å.", "These energies put the crystal 14 meV per atom above its competing phases of other formulas, which is within the functional's error, so it is taken as level with them, which narrows the chemical potentials' range or fixes them.", "At a charge of 0 the defect can capture an electron from the conduction-band bottom, which frees 1.46 eV. The atoms then move, by 4.4 amu^½ Å in mass-weighted distance, and give 0.27 eV to phonons, so the emission peaks at 1.19 eV. Of that relaxation, 0.06 eV is the correction for the cell's size, mostly for the ions' polarisation beyond it. The motion and its forces are only those within the cell. By the forces that set off that motion, the phonons' mean energy is 26 meV, and so the Huang–Rhys factor is 10. That makes the band 0.20 eV wide at half its height in the cold, and 0.29 eV at 300 K. The two states' parabolas cross 1.3 eV up, which is the classical barrier to capture without light. Any error in HSE06's gap passes into these energies. Stiff modes rule the phonons' mean energy, so the Huang–Rhys factor is a lower bound. In our tests of an earlier version of this method in GaN, emission peaks were 0.15 to 0.9 eV too low, or 4 to 26% of its gap.", "These numbers aren't settled, and are only for information. With the Fermi level at the valence-band top, the formation energy came out at 4.60 eV at a charge of +3.", "The supercell's shape and volume were held, and the strain around this Ba reaches its images, so the formation energies may be too high or too low.", "The chemical potentials rest on energies at 0 K in r²SCAN, by our DFT code, of the elements, the host and any competing phases, each relaxed within its symmetry and searched for lower magnetic states in small cells. Those phases were picked from lists of known and predicted crystals by earlier calculations and learned potentials' estimates, so one may have been missed. Unmeasured cells that seem to be only the host with a little of the guest weren't counted."], "on HSE06": ["Our DFT code then relaxed the perfect cell and six of the defect's structures in HSE06, on the same lattice. The perfect cell's atoms hardly moved. The valence-band top and the gap of 2.27 eV are HSE06's by our DFT code for the crystal's own cell, whose atoms were relaxed likewise, but on a k-mesh and with its symmetry kept. That hardly changed the gap.", "At each structure's end our DFT code searched for a lower electronic state, with the net spin free. The atoms were held in that search, so it can miss a state that is lower only once they have moved. At a charge of +3 the state that counts is that search's, with opposed moments and no net spin, and lies 0.14 eV below the state with no net spin from which the search began, which is part of its gain on relaxing.", "With r²SCAN, VASP also relaxed the states that are stable or nearly so in a larger supercell, of 96 atoms whose images lie 13.9 Å apart, and corrected them likewise. That changed their energies by +0.39 eV at +2, +0.25 eV at +1, +0.07 eV at 0 and +0.06 eV at −1. HSE06 wasn't run in that cell, and its energies at those charges are given the same changes. A still larger cell might move a level by up to as much again, either way. Any other charge takes the change of the nearest one that was repeated without a trapped carrier. Where its own hole is spread and not trapped, that state takes the change of the one without it.", "As the Fermi level rises through the gap, the defect's charge goes from +1 to 0, then −1. (+1/0) lies 0.58 eV above the valence-band top and 1.69 eV below the conduction-band bottom. (0/−1) lies 0.65 eV above the valence-band top and 1.61 eV below the conduction-band bottom.", "Counting from the valence-band top, the study from r²SCAN's energies, in the same gap, has (+1/0) at 0.46 eV; (0/−1) at 0.81 eV.", "At a charge of −1, it has 4 P at 2.90 to 2.96 Å, where In had 4 P at 2.54 Å, and lies 0.3 Å off the site. At a charge of 0, with one unpaired electron and 55% of the atoms' spin on two P, it has 4 P at 2.88 to 3.00 Å, where In had 4 P at 2.54 Å, and lies 0.7 Å off the site, and 2 P atoms have moved 0.7 Å away from the defect's site. At a charge of +1, it has 4 P at 2.90 to 3.01 Å and 1 Al at 3.53 Å, where In had 4 P at 2.54 Å, and lies 0.9 Å off the site, and one P atom has moved 1.3 Å away from the defect's site, and two P have formed a bond of 2.24 Å.", "The defect's own relaxation in HSE06 gained 0.18 eV at +3, 0.02 eV at +2, 0.02 eV at +1, 0.00 eV at 0 and 0.03 eV at −1.", "At a charge of 0 the defect can capture an electron from the conduction-band bottom, which frees 1.61 eV. The atoms then move, by 5.1 amu^½ Å in mass-weighted distance, and give 0.29 eV to phonons, so the emission peaks at 1.32 eV. Of that relaxation, 0.05 eV is the correction for the cell's size, mostly for the ions' polarisation beyond it. The motion and its forces are only those within the cell. By the forces that set off that motion, the phonons' mean energy is 26 meV, and so the Huang–Rhys factor is 11. That makes the band 0.20 eV wide at half its height in the cold, and 0.30 eV at 300 K. The two states' parabolas cross 1.5 eV up, which is the classical barrier to capture without light. Any error in HSE06's gap passes into these energies. Stiff modes rule the phonons' mean energy, so the Huang–Rhys factor is a lower bound. This hybrid's light, as it's calculated here, wasn't checked against measurement.", "The charge 0 is stable by only 0.04 eV, which is within this method's error, so it may not be stable at all.", "The search can miss holes that are trapped on separate anions, and the hybrid was given a further start for them only where its notes say so, on one choice of atoms. So a state with several holes may lie lower than any here, by some tenths of an eV or more, which would move or add levels on the valence band's side."], "on DD-RSH-CAM": ["Our DFT code then relaxed the perfect cell and six of the defect's structures in DD-RSH-CAM, on the same lattice. The perfect cell's atoms moved by up to 0.01 Å, which gained 0.00 eV, and the defect's structures were given the same moves beforehand. The valence-band top and the gap of 2.38 eV are DD-RSH-CAM's by our DFT code for the crystal's own cell, whose atoms were relaxed likewise, but on a k-mesh and with its symmetry kept. That hardly changed the gap. DD-RSH-CAM's share of exact exchange falls from 100% at short range to 12% at long range, which is the inverse of the crystal's electronic permittivity, and is half way between at 0.4 Å.", "At each structure's end our DFT code searched for a lower electronic state, with the net spin free. The atoms were held in that search, so it can miss a state that is lower only once they have moved. At a charge of +3 the state that counts is that search's, with opposed moments and no net spin, and lies 0.10 eV below the state with no net spin from which the search began, which is part of its gain on relaxing.", "With r²SCAN, VASP also relaxed the states that are stable or nearly so in a larger supercell, of 96 atoms whose images lie 13.9 Å apart, and corrected them likewise. That changed their energies by +0.39 eV at +2, +0.25 eV at +1, +0.07 eV at 0 and +0.06 eV at −1. DD-RSH-CAM wasn't run in that cell, and its energies at those charges are given the same changes. A still larger cell might move a level by up to as much again, either way. Any other charge takes the change of the nearest one that was repeated without a trapped carrier. Where its own hole is spread and not trapped, that state takes the change of the one without it.", "As the Fermi level rises through the gap, the defect's charge goes from +1 to 0, then −1. (+1/0) lies 0.66 eV above the valence-band top and 1.72 eV below the conduction-band bottom. (0/−1) lies 0.79 eV above the valence-band top and 1.59 eV below the conduction-band bottom.", "Counting from the valence-band top, the study from r²SCAN's energies, in HSE06's gap of 2.3 eV, has (+1/0) at 0.46 eV; (0/−1) at 0.81 eV. That puts (+1/0) 1.80 eV and (0/−1) 1.46 eV below HSE06's conduction-band bottom.", "At a charge of −1, it has 4 P at 2.89 to 2.96 Å, where In had 4 P at 2.54 Å, and lies 0.3 Å off the site. At a charge of 0, with one unpaired electron and 56% of the atoms' spin on two P, it has 4 P at 2.87 to 3.00 Å, where In had 4 P at 2.54 Å, and lies 0.7 Å off the site, and 2 P atoms have moved 0.7 Å away from the defect's site. At a charge of +1, it has 4 P at 2.90 to 3.00 Å and 1 Al at 3.52 Å, where In had 4 P at 2.54 Å, and lies 0.9 Å off the site, and one P atom has moved 1.3 Å away from the defect's site, and two P have formed a bond of 2.24 Å.", "The defect's own relaxation in DD-RSH-CAM gained 0.13 eV at +3, 0.02 eV at +2, 0.02 eV at +1, 0.01 eV at 0 and 0.03 eV at −1.", "At a charge of 0 the defect can capture an electron from the conduction-band bottom, which frees 1.59 eV. The atoms then move, by 5.2 amu^½ Å in mass-weighted distance, and give 0.29 eV to phonons, so the emission peaks at 1.30 eV. Of that relaxation, 0.06 eV is the correction for the cell's size, mostly for the ions' polarisation beyond it. The motion and its forces are only those within the cell. By the forces that set off that motion, the phonons' mean energy is 26 meV, and so the Huang–Rhys factor is 11. That makes the band 0.20 eV wide at half its height in the cold, and 0.30 eV at 300 K. The two states' parabolas cross 1.5 eV up, which is the classical barrier to capture without light. Any error in DD-RSH-CAM's gap passes into these energies. Stiff modes rule the phonons' mean energy, so the Huang–Rhys factor is a lower bound. This hybrid's light, as it's calculated here, wasn't checked against measurement.", "The charge 0 is stable by only 0.07 eV, which is within this method's error, so it may not be stable at all.", "The search can miss holes that are trapped on separate anions, and the hybrid was given a further start for them only where its notes say so, on one choice of atoms. So a state with several holes may lie lower than any here, by some tenths of an eV or more, which would move or add levels on the valence band's side."]}, "run_times": ["HSE06 single point, with a search for lower states, in our DFT code, 2 runs (48 atoms): 49 to 66 s each on 8 vCPUs (AMD EPYC).", "HSE06 relaxation, with a search for lower states, in our DFT code, 7 runs (48 atoms): 31 to 438 s each on 8 vCPUs (AMD EPYC, Intel Xeon).", "HSE06 band edges of the host in our DFT code (4 atoms): 3 s on 16 vCPUs (AMD EPYC).", "HSE06 relaxation of the host's own cell in our DFT code (4 atoms): 10 s on 8 vCPUs (Intel Xeon).", "HSE06 band edges of the host in our DFT code (4 atoms): 5 s on 8 vCPUs (AMD EPYC).", "DD-RSH-CAM single point, with a search for lower states, in our DFT code, 2 runs (48 atoms): 40 to 85 s each on 8 vCPUs (AMD EPYC).", "DD-RSH-CAM relaxation, with a search for lower states, in our DFT code, 7 runs (48 atoms): 56 to 391 s each on 8 vCPUs (AMD EPYC, Intel Xeon).", "DD-RSH-CAM band edges of the host in our DFT code (4 atoms): 5 s on 16 vCPUs (AMD EPYC).", "DD-RSH-CAM relaxation of the host's own cell in our DFT code (4 atoms): 28 s on 8 vCPUs (Intel Xeon).", "DD-RSH-CAM band edges of the host in our DFT code (4 atoms): 12 s on 8 vCPUs (Intel Xeon).", "HSE06 single point of a reference in our DFT code, 2 runs (1 atoms): 9 to 15 s each on 8 vCPUs (AMD EPYC).", "r²SCAN single point, with a search for lower states, in our DFT code, 4 runs (48 atoms): 35 to 60 s each on 8 vCPUs (AMD EPYC, Intel Xeon).", "r²SCAN single point of a reference in our DFT code, 2 runs (1 atoms): 4 to 6 s each on 8 vCPUs (AMD EPYC, Intel Xeon).", "G₀W₀ of the host in our DFT code (4 atoms): 7 s on 16 vCPUs (AMD EPYC).", "G₀W₀ of a doped supercell in our DFT code (48 atoms): 36 s on 16 vCPUs (AMD EPYC)."]}